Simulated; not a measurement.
{"formula": "Sn2GeSe3", "space_group": "P3m1", "property": "refractive index and optical absorption", "method": {"name": "r²SCAN+rVV10 by independent particles, moved to HSE06's gap, without excitons, local fields, phonons or spin–orbit coupling", "program": "dft", "known_error": "In our tests on 54 crystals with direct gaps over 1.2 eV, it missed the refractive index measured below the gap by 3% on average, while Abbe numbers were about a quarter too high, and absorption near the edge was often only half the measured."}, "notes": ["Coordinates of k are in the reciprocal axes of the conventional cell.", "The remaining notes are on the crystal's structure and ground state.", "The ground state's two gaps alone don't show whether spin–orbit coupling has inverted the bands.", "With spin–orbit coupling a gap in r²SCAN+rVV10 is usually too narrow, unless the bands are inverted, so it needn't be nearer the real one than the gap without."], "caution": "Some of these results are doubtful; see the notes after them.", "structure": {"cell": {"a": 4.112, "c": 10.496}, "sites": [["Sn", "1a", 0, 0, 0], ["Sn", "1b", "1/3", "2/3", 0.3492], ["Ge", "1c", "2/3", "1/3", 0.674], ["Se", "1a", 0, 0, 0.5475], ["Se", "1b", "1/3", "2/3", 0.8512], ["Se", "1c", "2/3", "1/3", 0.1997]], "relaxed_in": "r²SCAN+rVV10", "starting_structure": "a calculated one from the Open Quantum Materials Database"}, "values": {"refractive_index_at_long_wavelengths": 5.85, "electronic_permittivity": 34.2, "refractive_index_at_589_nm": 5.47, "refractive_index_at_589_nm_by_polarisation": {"across c": 5.36, "along c": 5.7}, "birefringence_at_long_wavelengths": 0.019, "birefringence_at_589_nm": 0.34, "abbe_number": null, "onset_of_direct_absorption_at_1_per_μm_eV": 0.34, "onset_above_band_gap_eV": 0.02, "onset_of_direct_absorption_at_10_per_μm_eV": 0.82, "direct_absorption_at_589_nm_per_μm": 74, "efficiency_of_an_ideal_solar_cell_0.5_μm_thick_by_direct_absorption_percent": 6.0}, "ground_state": {"method": "r²SCAN+rVV10", "program": "dft", "energy_above_hull_meV_per_atom": 58, "magnetic_order": "none"}, "notes_on_the_results": {"notes": ["Every transition is moved up by 0.05 eV, which makes the least direct gap 0.34 eV, as in HSE06. That is also its band gap, to within 0.02 eV.", "The transition across r²SCAN+rVV10's least direct gap, at a point near k = (0.48, 0.04, 0.5), is allowed: its Kane energy 2|p|²/m is 2.27 eV, as a mean over polarisations (3.4 across c and 0.04 along c).", "Up to 7 eV, the mean ε₂, smoothed by 0.1 eV, has a peak of 39 at 2.4 eV.", "Light of 589 nm lies above the direct gap, so the index there is the real part of a complex one, which we haven't tested and which can change fast with the wavelength. The mean index doesn't rise from 656 nm to 486, where it is 5.77 and 4.35, so it has no Abbe number.", "Sunlight (AM1.5G) offers 68.6 mA/cm² above the band gap of 0.32 eV, of which a film 500 nm thick on a mirror, with no reflection at its front, absorbs 67.8. With only the radiative loss of a perfect absorber with that gap, a film's efficiency would be 6.0%.", "Spin–orbit coupling, which is left out, narrows the least direct gap by 0.10 eV, and may move the onsets by as much. A solar cell's efficiency could be far from this one.", "Spin–orbit coupling may invert these bands, which would make this spectrum's edge false.", "The onsets share the error of HSE06's gap. In our tests on 27 semiconductors to which it gave under 1 eV, HSE06 missed the measured gap by 0.2 eV on average.", "The remaining notes are on the crystal's structure and ground state.", "In r²SCAN+rVV10, a gap as narrow as this crystal's is often half the real one, or less."]}, "run_times": {"this_property": ["HSE06 single point with band energies, 5 runs (6 atoms, 144 k-points): from 39 s (bands at 7 k-points) to 53 s (bands at 19 k-points) on 16 vCPUs (AMD EPYC), summing to 3.8 min.", "r²SCAN+rVV10 single point with independent-particle optics (6 atoms, 243 k-points, 74 bands, k·p interpolation between the k-points): 36 s on 4 vCPUs (AMD EPYC).", "r²SCAN+rVV10 single point with independent-particle optics (6 atoms, 243 k-points, 1 k-point for the optics, 9 empty bands): 22 s on 4 vCPUs (AMD EPYC).", "Together these used 65 vCPU-minutes."]}}